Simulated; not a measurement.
{"formula": "NiCu", "space_group": "Pnma", "property": "magnetic moments under pressure", "method": {"name": "r²SCAN, from cells of slightly less and more volume with the shape and atoms relaxed, at 0 K", "program": "dft", "known_error": "In our tests of r²SCAN on three strongly magnetic metals, the net moment's fall with pressure was within 12% of the measured one in two of them, but three times too small in YFe₂, and in 29 crystals whose d ln m/d ln V was 1 or more, another meta-GGA found no magnetic order in half, and typically differed by a factor of two in the rest."}, "notes": ["The remaining notes are on the crystal's structure and ground state.", "r²SCAN can give a metal moments that are too large, or that the real one lacks, and can choose the wrong order."], "caution": "Some of these results are doubtful; see the notes after them.", "values": {"log_moment_slope_with_log_volume": 3.37, "hydrostatic_bulk_modulus_GPa": 184}, "structure": {"cell": {"a": 4.276, "b": 4.096, "c": 5.002}, "sites": [["Ni", "4c", 0.0765, 0.25, 0.1252], ["Cu", "4c", 0.0804, 0.25, 0.6253]], "relaxed_in": "r²SCAN", "starting_structure": "a calculated one from the Alexandria database"}, "ground_state": {"method": "r²SCAN", "program": "dft", "energy_above_hull_meV_per_atom": 79, "magnetic_order": "ferromagnetic", "kind_of_order_is_decided_in_this_method": false}, "notes_on_the_results": {"notes": ["With 2% less and more volume (steps of 0.02 in ln V), and the shape and atoms relaxed, in the same magnetic order, the pressure changes by +3.89 and −3.49 GPa, which is a bulk modulus of 184 GPa. Each 1% of volume changes a by 0.31%, b by 0.34% and c by 0.35%.", "The integral of the spin density's size, which is 0.30 μB per atom, changes by −6.19% when squeezed and by +7.29% when stretched, so d ln m/d ln V is 3.37. The net moment changes by −0.028 and +0.035 μB per formula unit.", "Its elastic constants didn't settle whether the structure is mechanically stable, and these results are for it with its symmetry kept.", "The remaining notes are on the crystal's structure and ground state.", "Another structure of this formula, one from the Materials Project in space group R-3m, lies 40 meV per atom below the crystal.", "The magnetic order is undecided, since the lowest states are too close to rank with confidence."]}, "run_times": {"this_property": ["r²SCAN relaxation in a fixed cell, 8 runs (8 atoms, 1,008 k-points, spin-polarised): from 13 s (1 step) to 35 s (4 steps) on 16 vCPUs (AMD EPYC), summing to 2.9 min."]}}